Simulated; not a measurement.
{"formula": "RbFeF4", "space_group": "P4/mmm", "property": "band gap and magnetic moments under pressure", "method": {"name": "r²SCAN+U (U = 2.5 eV on Fe), from cells of slightly less and more volume with the shape and atoms relaxed, at 0 K", "program": "dft", "known_error": "In our tests of r²SCAN on nine mostly stiff crystals without moments, the gap's dE/d ln V was on average 1.0 eV from the measured one and its dE/dP 7 meV per GPa, though a soft crystal's error per GPa can be many times that, and those tests say nothing of a magnet's slopes."}, "notes": ["The remaining notes are on the crystal's structure and ground state.", "A real form can lie above another if it is made at high pressure or temperature. DFT can also misrank two forms, as r²SCAN puts rutile above anatase, and hcp Co above bcc.", "In our tests on five chlorides and bromides, the gap in r²SCAN with a U was up to 1.5 eV too narrow. We have tested no fluoride, whose gap may be several eV too narrow.", "r²SCAN+U can choose the wrong magnetic order, or give one to a crystal that really has none."], "caution": "Some of these results are doubtful; see the notes after them.", "structure": {"cell": {"a": 3.888, "c": 6.427}, "sites": [["Rb", "1a", 0, 0, 0], ["Fe", "1d", 0.5, 0.5, 0.5], ["F", "2e", 0, 0.5, 0.5], ["F", "2h", 0.5, 0.5, 0.2058]], "relaxed_in": "r²SCAN+U (U = 2.5 eV on Fe)", "starting_structure": "a calculated one from the Materials Project"}, "values": {"gap_slope_with_pressure_meV_per_GPa": -18.2, "gap_slope_with_log_volume_eV": 0.96, "least_direct_gap_slope_with_log_volume_eV": 0.97, "log_moment_slope_with_log_volume": 0.04, "hydrostatic_bulk_modulus_GPa": 52.8}, "ground_state": {"method": "r²SCAN+U", "program": "dft", "energy_above_hull_meV_per_atom": 18, "band_gap_eV": 3.6, "magnetic_order": "antiferromagnetic"}, "notes_on_the_results": {"notes": ["With 2% less and more volume (steps of 0.02 in ln V), and the shape and atoms relaxed, in the same magnetic order, the pressure changes by +1.12 and −1.00 GPa, which is a bulk modulus of 52.8 GPa. Each 1% of volume changes a by 0.24% and c by 0.53%.", "The r²SCAN+U gap changes by −21 meV when squeezed and by +18 meV when stretched, so dE/d ln V is 0.96 eV and dE/dP is −18.2 meV per GPa.", "The least direct gap changes by −21 meV when squeezed and by +18 meV when stretched, so its dE/d ln V is 0.97 eV and its dE/dP is −18.3 meV per GPa.", "The integral of the spin density's size, which is 0.79 μB per atom, changes by −0.08% when squeezed and by +0.08% when stretched, so d ln m/d ln V is 0.04.", "A slope of under 1 eV in the volume is within the method's error, so even its sign is unsure.", "The remaining notes are on the crystal's structure and ground state.", "The crystal lies 18 meV per atom above another structure of this formula, a measured one (COD 1000439) in space group Pbcm."]}, "run_times": {"this_property": ["r²SCAN+U relaxation in a fixed cell, 5 runs (12 atoms, 200 k-points, spin-polarised): from 6 s (2 steps) to 15 s (3 steps) on 16 vCPUs, summing to 45 s.", "r²SCAN+U single point with band energies, 3 runs (12 atoms, 200 k-points, spin-polarised): from 6 s (bands at 41 k-points) to 10 s (bands at 40 k-points) on 16 vCPUs (AMD EPYC), summing to 22 s.", "Together these used 18 vCPU-minutes."]}}